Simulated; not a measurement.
{"material": "amorphous SiO₂/largely crystalline HfO₂ with an oxide layer of 75% Hg and 25% Ta", "family": "dipole layers between amorphous silica and largely crystalline hafnia", "design": {"dopant": "Hg", "codopant": "Ta", "share": 25}, "added_cations_1e14_per_cm2": {"Hg": 5.44, "Ta": 1.81}, "method": "Learned potentials made this structure. NEP89 quenched the two films, and PET-MAD relaxed them, and then, with every mass set to 25 u, melted the middle of the stack at 5000 K, held it at 3200 K for 4.5 ps, cooled it to 1400 K in 9 ps and then to 100 K, and relaxed it. r²SCAN at 500 eV (PAW, Γ point, dipole correction) then relaxed it for up to 12 steps, towards 0.12 eV/Å. Atoms tagged 0 stayed where the potentials put them, and those tagged 2 moved as one body. The undoped stacks' and crystalline oxides' values were calculated beforehand in the DFT code, with the same PAW files. A threshold shift is the vacuum step of a blank, which is the same stack with a layer of HfO₂, less this stack's.", "check_against_measurements": "This method missed its check: for six elements, differences between mean shifts were 0.32 V off, where 0.25 was allowed and predicting no change gives 0.44. That supports a large change's direction, and not its size. The other quantities are unchecked. No measured shift was compared for Hg.", "limits": "There is no silicon channel, gate metal or fixed charge, and the layer was put at the interface by hand. The potentials have no explicit long-range electrostatics. PET-MAD's energies favour large dipoles more than r²SCAN's do, so it probably exaggerates differences between layers. The slab's free faces can set its gap. The melt's height is fixed by an assumed volume for each oxide, which the added thickness mostly repeats.", "note": "This is one small glass. Its step scatters from glass to glass by 0.6 to 1.2 V, depending on the layer, so only the mean of many is a prediction. A state's shares are as the DFT code divides it among the atoms, and another division would give other shares.", "zero_of_the_shifts": "The blank only adds HfO₂ to HfO₂, which should shift nothing, yet its vacuum step lies 0.26 ± 0.05 V from that of the stack with no layer, for an unknown cause. So the zero of these shifts is unsure by about that much, and those from the blank were mostly more negative than the measured ones.", "r2SCAN": {"vacuum_step_hafnia_less_silica_eV": -0.205, "slab_gap_eV": 1.783, "highest_filled_state_shares": {"Si": 0.0, "O": 0.96, "Hf": 0.04, "Hg": 0.0, "Ta": 0.0}, "lowest_empty_state_shares": {"Si": 0.03, "O": 0.5, "Hf": 0.03, "Hg": 0.44, "Ta": 0.0}, "threshold_shift_V": -0.756, "largest_force_left_eV_per_angstrom": 0.086, "dopants": {"Hg": {"effective_coordination_number": 2.78, "oxygen_bond_angstrom": 2.115, "share_of_its_oxygens_on_Si": 0.46, "share_of_its_oxygens_on_Hf": 0.62}, "Ta": {"effective_coordination_number": 5.7, "oxygen_bond_angstrom": 1.979, "share_of_its_oxygens_on_Si": 0.08, "share_of_its_oxygens_on_Hf": 0.92}}, "Si_O_Si_bridges": 43, "oxygens_on_one_Si": 10, "O_O_bonds": 0}, "structure_from_the_learned_potentials": {"cell_angstrom": [10.5, 10.5, 29.0], "elements": "Si O Si O O Si Si O Si O O O O Si O Si O O O O Si O Si O O Si Si Si O O O O Si O O Si O O O Si O O O Si O Si O O O O O O O Si Si O O O O O O O Si Si Si O Si O O Si O O Hf Hf Hf Hf Hf O O O Hf Hf O Hf Hf O O O O O O Hf O O O O O O Hf Hf O Hf O O O O O O Hf O O O Hf O Hf O Hf Hf O O O O O Hf O Hf O O O O O Hf Hf O Hf Hf O O O O O O O O O Hg O Ta O O O Hg Hg O Ta O O O Hg O O Hg Hg", "tags": "1111001010010000000001011110000101010010101000101011001100011111111100112221222221112211211212121111121211121212221211212212121212211221211121221111111111111111111", "positions_angstrom": [[7.778, 5.052, 8.831], [5.854, 2.438, 11.567], [0.137, 9.09, 12.065], [8.334, 8.568, 15.577], [0.617, 8.298, 5.658], [5.634, 7.336, 8.339], [4.246, 2.249, 11.231], [6.863, 6.361, 8.789], [8.823, 9.809, 14.622], [8.092, 10.269, 7.735], [0.619, 5.64, 5.794], [5.162, 8.12, 9.659], [3.835, 1.949, 5.168], [0.667, 4.243, 6.624], [4.625, 6.351, 7.513], [8.202, 0.136, 6.14], [4.425, 3.103, 7.41], [7.179, 9.641, 5.328], [0.771, 4.534, 8.223], [8.822, 2.155, 8.369], [4.677, 1.736, 8.248], [7.518, 4.001, 10.101], [8.435, 2.931, 7.002], [10.386, 9.44, 10.453], [8.346, 5.021, 14.165], [3.786, 5.186, 12.192], [2.906, 9.981, 11.508], [1.352, 7.004, 6.254], [7.817, 1.752, 6.017], [5.42, 7.312, 5.167], [9.778, 3.491, 6.302], [1.548, 9.84, 12.414], [3.579, 0.453, 5.811], [8.476, 2.754, 12.214], [2.006, 3.444, 6.192], [4.983, 7.692, 11.212], [9.753, 10.49, 5.66], [1.272, 7.04, 7.888], [4.466, 6.148, 11.075], [5.799, 8.831, 5.733], [3.918, 8.762, 11.834], [2.869, 7.014, 5.706], [3.626, 0.906, 11.918], [7.788, 0.97, 8.783], [6.238, 1.427, 8.572], [0.658, 9.84, 6.156], [0.32, 5.889, 14.744], [2.009, 0.063, 5.601], [9.252, 5.795, 8.864], [0.725, 9.852, 7.765], [0.775, 1.326, 9.643], [6.328, 7.812, 12.115], [3.978, 0.544, 7.389], [3.627, 3.347, 6.014], [0.88, 6.076, 11.901], [2.429, 9.844, 9.942], [5.976, 8.555, 7.326], [4.214, 4.76, 5.415], [7.401, 4.099, 7.525], [2.349, 5.868, 12.502], [0.24, 7.498, 12.295], [3.99, 2.001, 9.67], [9.969, 4.751, 14.006], [0.394, 5.966, 8.823], [7.362, 2.627, 11.014], [3.572, 3.649, 11.68], [0.93, 10.227, 9.38], [10.404, 4.864, 12.415], [4.566, 9.791, 5.25], [4.319, 6.324, 5.91], [7.84, 1.13, 10.401], [0.972, 6.082, 10.299], [6.906, 4.4, 22.302], [9.494, 2.647, 23.4], [4.243, 9.649, 23.393], [1.505, 2.889, 15.768], [9.496, 9.646, 23.398], [8.347, 0.9, 23.826], [5.497, 6.148, 21.817], [2.776, 6.149, 22.012], [1.66, 4.4, 22.304], [3.06, 0.62, 18.76], [5.035, 0.949, 18.454], [7.988, 2.564, 19.582], [9.493, 6.146, 23.399], [5.538, 4.403, 23.776], [1.109, 8.05, 20.244], [9.606, 3.826, 19.457], [0.287, 7.902, 23.766], [1.48, 4.564, 20.069], [2.802, 2.763, 19.156], [1.66, 7.9, 22.296], [10.25, 3.323, 14.737], [8.346, 4.4, 23.828], [9.185, 7.693, 19.505], [0.286, 4.395, 23.774], [2.623, 3.913, 14.504], [7.102, 6.257, 17.94], [1.129, 6.554, 16.395], [0.657, 2.524, 19.58], [6.887, 0.953, 20.236], [6.909, 7.895, 22.298], [3.36, 6.368, 16.296], [2.773, 2.652, 22.016], [5.927, 8.595, 17.592], [7.763, 2.815, 17.62], [2.935, 10.077, 17.062], [0.248, 2.642, 21.818], [3.993, 8.318, 17.119], [8.028, 6.146, 22.006], [6.526, 7.883, 20.198], [5.494, 2.658, 21.817], [6.91, 0.9, 22.298], [2.773, 9.65, 22.005], [9.966, 9.612, 19.778], [5.536, 0.901, 23.765], [6.006, 9.749, 19.461], [4.155, 4.749, 15.293], [8.347, 7.893, 23.826], [1.135, 4.388, 17.196], [8.022, 2.651, 22.011], [3.096, 7.903, 23.823], [1.582, 0.711, 20.183], [4.244, 2.651, 23.402], [1.33, 8.453, 15.867], [1.657, 0.899, 22.298], [1.859, 6.469, 18.365], [3.096, 0.898, 23.824], [4.37, 8.661, 15.248], [0.245, 9.651, 21.812], [5.537, 7.9, 23.769], [6.079, 6.007, 19.622], [8.089, 7.989, 17.609], [3.096, 4.403, 23.833], [4.245, 6.15, 23.402], [0.262, 6.415, 19.659], [5.496, 9.645, 21.81], [8.005, 9.679, 18.673], [5.801, 3.451, 15.361], [6.938, 4.312, 20.166], [0.252, 6.145, 21.819], [1.842, 1.057, 15.153], [0.287, 0.895, 23.772], [8.019, 9.647, 22.016], [9.884, 0.157, 15.472], [5.839, 9.791, 14.7], [7.531, 0.32, 14.31], [2.748, 4.566, 18.439], [1.199, 1.571, 17.585], [9.812, 6.529, 17.377], [9.557, 1.209, 19.729], [8.759, 4.614, 17.215], [5.562, 2.144, 16.934], [4.776, 5.287, 13.463], [1.042, 10.297, 16.366], [0.259, 9.629, 18.014], [4.324, 5.496, 18.912], [9.471, 9.524, 13.121], [10.184, 2.101, 11.128], [3.495, 3.593, 16.897], [3.977, 9.307, 19.198], [7.299, 6.391, 13.107], [7.54, 2.69, 14.319]]}, "structure_after_r2SCAN": {"cell_angstrom": [10.5, 10.5, 29.0], "elements": "Si O Si O O Si Si O Si O O O O Si O Si O O O O Si O Si O O Si Si Si O O O O Si O O Si O O O Si O O O Si O Si O O O O O O O Si Si O O O O O O O Si Si Si O Si O O Si O O Hf Hf Hf Hf Hf O O O Hf Hf O Hf Hf O O O O O O Hf O O O O O O Hf Hf O Hf O O O O O O Hf O O O Hf O Hf O Hf Hf O O O O O Hf O Hf O O O O O Hf Hf O Hf Hf O O O O O O O O O Hg O Ta O O O Hg Hg O Ta O O O Hg O O Hg Hg", "tags": "1111001010010000000001011110000101010010101000101011001100011111111100112221222221112211211212121111121211121212221211212212121212211221211121221111111111111111111", "positions_angstrom": [[7.774, 5.042, 8.846], [5.858, 2.412, 11.562], [0.132, 9.074, 12.015], [8.343, 8.63, 15.455], [0.617, 8.298, 5.658], [5.634, 7.336, 8.339], [4.255, 2.246, 11.22], [6.863, 6.361, 8.789], [8.816, 9.87, 14.51], [8.092, 10.269, 7.735], [0.619, 5.64, 5.794], [5.173, 8.156, 9.636], [3.835, 1.949, 5.168], [0.667, 4.243, 6.624], [4.625, 6.351, 7.513], [8.202, 0.136, 6.14], [4.425, 3.103, 7.41], [7.179, 9.641, 5.328], [0.771, 4.534, 8.223], [8.822, 2.155, 8.369], [4.677, 1.736, 8.248], [7.503, 3.992, 10.109], [8.435, 2.931, 7.002], [10.4, 9.416, 10.405], [8.393, 4.993, 14.049], [3.799, 5.202, 12.105], [2.911, 9.984, 11.499], [1.352, 7.004, 6.254], [7.817, 1.752, 6.017], [5.42, 7.312, 5.167], [9.778, 3.491, 6.302], [1.545, 9.808, 12.381], [3.579, 0.453, 5.811], [8.509, 2.735, 12.202], [2.006, 3.444, 6.192], [4.983, 7.703, 11.18], [9.753, 10.49, 5.66], [1.272, 7.04, 7.888], [4.438, 6.177, 10.975], [5.799, 8.831, 5.733], [3.937, 8.775, 11.82], [2.869, 7.014, 5.706], [3.609, 0.917, 11.913], [7.788, 0.97, 8.783], [6.238, 1.427, 8.572], [0.658, 9.84, 6.156], [0.381, 5.836, 14.588], [2.009, 0.063, 5.601], [9.253, 5.778, 8.887], [0.725, 9.852, 7.765], [0.779, 1.32, 9.63], [6.336, 7.79, 12.066], [3.978, 0.544, 7.389], [3.627, 3.347, 6.014], [0.904, 6.084, 11.863], [2.445, 9.85, 9.929], [5.976, 8.555, 7.326], [4.214, 4.76, 5.415], [7.401, 4.099, 7.525], [2.374, 5.888, 12.463], [0.214, 7.482, 12.261], [3.99, 1.977, 9.663], [10.004, 4.709, 13.875], [0.395, 5.967, 8.821], [7.372, 2.609, 11.033], [3.588, 3.669, 11.597], [0.945, 10.225, 9.371], [10.442, 4.83, 12.291], [4.566, 9.791, 5.25], [4.319, 6.324, 5.91], [7.841, 1.111, 10.396], [1.023, 6.121, 10.264], [6.982, 4.537, 22.115], [9.57, 2.784, 23.214], [4.319, 9.786, 23.207], [1.615, 2.901, 15.626], [9.572, 9.784, 23.211], [8.423, 1.038, 23.639], [5.573, 6.285, 21.631], [2.852, 6.286, 21.826], [1.736, 4.537, 22.118], [3.054, 0.693, 18.536], [5.043, 0.99, 18.229], [8.064, 2.689, 19.4], [9.569, 6.283, 23.213], [5.614, 4.54, 23.59], [1.174, 8.185, 20.05], [9.682, 3.97, 19.314], [0.363, 8.039, 23.58], [1.577, 4.712, 19.881], [2.832, 2.874, 18.968], [1.736, 8.038, 22.11], [10.298, 3.283, 14.607], [8.422, 4.537, 23.642], [9.246, 7.817, 19.343], [0.362, 4.532, 23.588], [2.744, 3.882, 14.342], [7.136, 6.351, 17.785], [1.14, 6.627, 16.2], [0.729, 2.673, 19.439], [6.931, 1.111, 20.036], [6.985, 8.032, 22.112], [3.337, 6.34, 16.153], [2.849, 2.789, 21.83], [5.989, 8.684, 17.49], [7.898, 2.882, 17.411], [2.924, 9.974, 16.905], [0.324, 2.779, 21.632], [4.055, 8.283, 17.121], [8.104, 6.283, 21.82], [6.613, 8.0, 20.014], [5.57, 2.795, 21.63], [6.986, 1.037, 22.112], [2.849, 9.788, 21.818], [10.034, 9.752, 19.599], [5.612, 1.038, 23.579], [6.058, 9.875, 19.321], [4.238, 4.775, 15.159], [8.423, 8.03, 23.639], [1.186, 4.45, 17.033], [8.098, 2.789, 21.825], [3.172, 8.041, 23.637], [1.637, 0.816, 19.993], [4.32, 2.788, 23.216], [1.222, 8.494, 15.537], [1.733, 1.037, 22.112], [1.886, 6.603, 18.159], [3.172, 1.035, 23.638], [4.471, 8.501, 15.219], [0.321, 9.788, 21.626], [5.613, 8.037, 23.583], [6.112, 6.128, 19.465], [8.119, 8.098, 17.499], [3.172, 4.54, 23.647], [4.321, 6.288, 23.216], [0.316, 6.553, 19.495], [5.572, 9.783, 21.623], [8.06, 9.813, 18.531], [5.927, 3.564, 15.268], [6.986, 4.429, 19.964], [0.328, 6.282, 21.633], [1.904, 1.075, 14.958], [0.363, 1.032, 23.586], [8.095, 9.784, 21.83], [9.886, 0.266, 15.302], [5.835, 9.764, 14.652], [7.501, 0.357, 14.215], [2.792, 4.693, 18.227], [1.351, 1.588, 17.386], [9.842, 6.627, 17.202], [9.637, 1.345, 19.54], [8.788, 4.747, 17.081], [5.633, 2.23, 16.794], [4.841, 5.327, 13.331], [1.078, 10.298, 16.141], [0.271, 9.702, 17.799], [4.361, 5.718, 18.661], [9.439, 9.55, 13.01], [10.184, 2.085, 11.117], [3.546, 3.625, 16.741], [4.024, 9.377, 19.046], [7.32, 6.343, 13.008], [7.816, 2.623, 14.516]]}, "run_times": ["melt and quench of 2 cells with the learned potential PET-MAD, 64 runs (163 atoms): 2,090 to 4,747 s each on 4 vCPUs (AMD EPYC, Intel Xeon).", "r²SCAN relaxation, 121 runs (163 atoms): 178 to 1,068 s each on 16 vCPUs (AMD EPYC, Intel Xeon).", "HSE06 single point, 3 runs (163 atoms): 569 to 988 s each on 16 vCPUs (AMD EPYC, Intel Xeon)."]}